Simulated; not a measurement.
{"formula": "GaP", "crystal": "GaP", "space_group": "F-43m", "property": "how much a point defect lowers the lattice thermal conductivity", "of": {"defect": "W on Ga's site", "site": "4a (0, 0, 0)", "charge": -1, "unpaired_electrons": 0, "guest's_distance_from_that_site_in_r²SCAN_Å": 0.0, "masses_amu": {"W": 183.8, "Ga": 69.7}, "1e20_per_cm3_as_percent_of_the_atoms": 0.2}, "series": ["Defects on Ga's site in GaP, at a charge of −1, as scatterers of heat", "W on Ga's site in GaP, at each charge, as a scatterer of heat", "W on Ga's site in different crystals, at a charge of −1, as a scatterer of heat"], "method": {"programs": "VASP 6.6.1 for the forces, phono3py 4.13 for three-phonon scattering and the Boltzmann equation, FourPhonon 1.3 for four-phonon scattering, and our own scripts for the sum over the three lowest branches, isotope scattering (by Tamura's formula), relaxations, force constants and T-matrix", "steps": ["The defect's spin and starting structure were taken from a separate search of ours in VASP, among several structures. By that search's energies in r²SCAN, set against HSE06's band edges, this is its stable charge for Fermi levels from 1.46 to 2.26 eV above the valence-band top, in a gap of 2.26 eV.", "It was relaxed in r²SCAN in supercells of 64 and 216 sites, and from r²SCAN's structure in HSE06 and in PBEsol in 64, each at that method's own lattice constants, in a uniform background charge. Since one k-point can distort a defect in the small supercell, r²SCAN relaxed it there with 4 symmetric ones, and the force that one alone then leaves was taken out of the other two methods' relaxations. Its distances and stretching constants are given for the large supercell in r²SCAN, and for the small one in the other two.", "In each of those, force constants were calculated for the guest and its first neighbours, and for any far-moved or spin-bearing atoms and their neighbours, by moves of ±0.02 Å, with symmetry used for equivalent atoms. In r²SCAN's small supercell that was done for the nearest 17 atoms, out to about the second neighbours, and every method takes the outer ones' part from there. HSE06 and PBEsol take the change from the small supercell to the large one from r²SCAN. Further out, to about 11 Å, the change in the force constants comes from the defect's strain and the pure crystal's third-order constants.", "Each phonon's rate of scattering is the T-matrix's, which holds to all orders for one defect in an endless crystal (after Mingo and others, 2010). It's averaged over the defect's orientations, multiplied by the concentration, and added to the phonon's other rates. A rate that is given for a frequency is a weighted mean over the phonons within about 12% of it, each scaled to it as the fourth power (or within about 20% and as the square, for the pure crystal's). So near a sharp resonance it can be far from the rate at that very frequency. Mass and bonds interfere, so their separate parts don't add up to the whole. A resonance here is a frequency at which one scattering channel's phase shift rises through an odd multiple of π/2, where that channel scatters as strongly as it can. It may be sharp or very broad, and is counted only if the shift goes on by at least 0.1π before it falls back. The shifts are found with the crystal's spectrum smoothed over about 0.2% of its highest frequency, so a resonance that needs a sharper feature of that spectrum, such as a flat band's edge, isn't counted. In 200 tests on coarser grids of frequencies and wavevectors, 96% gave the same result within 3%. In the others the lowest resonance moved by up to 60%, or was found on only one grid.", "The pure crystal was relaxed in each method, at 0 K and with no thermal expansion. HSE06's was relaxed in r²SCAN with the hybrid's change in the forces and stress added, as found in a supercell of 64 atoms.", "Its harmonic force constants come from moving each atom by ±0.02 Å, in r²SCAN in a supercell of 216 atoms. HSE06's and PBEsol's are those, plus the method's own difference from r²SCAN in 64 atoms. Each supercell has one k-point, away from Γ, and a cutoff of 420 eV. The host's Ga has its d shell in the PAW core. The dipoles' long-range part has VASP's Born charges in PBEsol, and the electronic permittivity in r²SCAN from our DFT code. It's multiplied by 1.02 in HSE06 and 0.89 in PBEsol, as fitted to their distant force constants.", "Its third- and fourth-order constants were fitted to the forces in small, randomly shaken supercells, in r²SCAN and in PBEsol. HSE06 has no fit of its own. It takes r²SCAN's, with the third order multiplied by 1.01, the ratio of the two methods' cubic forces in one shaken supercell.", "The conductivity is the lattice's alone, with three-phonon, four-phonon and natural isotope scattering, and is a mean over directions unless one is named. Relaxation times were summed over a mesh of 29,791 wavevectors, except in the three lowest branches, which our own script summed over 6,000 distinct ones that crowd towards Γ. There the three- and four-phonon rates are interpolated, with the three-phonon ones near Γ calculated on meshes two and four times as fine. For longer waves than were calculated, both are taken to fall as the square of the frequency. What the full solution of the Boltzmann equation adds to the relaxation times' result was taken from a mesh of 9,261 wavevectors, and the tunnelling between branches was added."], "known_error": "This method missed our pass mark against measurements at 300 K. For 11 impurities that give few free carriers, r²SCAN's added thermal resistivity is typically off by a factor of 1.6, either way, where the mark was 1.5. The worst three are off by 2.5 to 3, and the conductivity itself typically by 22%. Of 21 pairs of their samples that differ clearly, 15 are in the right order. A twelfth impurity gave no result. It's much worse for dopants that give free carriers. For five in Si, 3C-SiC and GaN, the measured added resistivity is typically four times r²SCAN's, and can be far more, probably because the carriers' own scattering is left out. So these values aren't those of a crystal with that many free carriers. The change in the force constants is cut off beyond the nearest atoms, in every method alike. Against r²SCAN's own forces for a frozen sound wave, on ten dopants, that put the bonds' part of the scattering off by about 10% in the middle of the acoustic band, and by a typical factor of 1.5 (2.7 at worst) at the lowest frequencies tested, either way. Against published calculations of 12 defects, r²SCAN's added resistivity is within 40% for nine. For three shallow dopants it's about two to four times smaller than theirs, which we haven't explained."}, "results": {"r²SCAN": {"mean_conductivity_at_300_K_without_free_carriers_W_per_m_K": {"pure": 103, "1e17 per cm³": 102, "1e18 per cm³": 99.1, "1e19 per cm³": 79.3, "1e20 per cm³": 41.2, "1e21 per cm³": 16.4}, "defects_per_cm3_that_lower_it_by": {"a tenth": 3.3e+18, "half": 5.3e+19}, "with_1e20_defects_per_cm3": {"fall_at_300_K_percent": 60, "added_thermal_resistivity_at_300_K_m_K_per_kW": 15, "conductivity_at_300_K_with_part_of_the_scattering_W_per_m_K": {"the change of mass alone": 36.9, "the change of the bonds alone": 78.6}, "other_conductivities_W_per_m_K": {"at 200 K": {"pure": 173, "with_defects": 58.2}, "at 400 K": {"pure": 71.1, "with_defects": 32.6}, "at 600 K": {"pure": 42.1, "with_defects": 23.4}, "with boundaries that limit free paths to 20 nm, at 300 K": {"pure": 8.03, "with_defects": 6.42}, "with boundaries that limit free paths to 100 nm, at 300 K": {"pure": 22.3, "with_defects": 13.7}, "with boundaries that limit free paths to 1000 nm, at 300 K": {"pure": 58.9, "with_defects": 25.1}}, "below_which_half_of_the_heat_is_carried_by_relaxation_times_at_300_K": {"frequency_THz": {"pure": 2.1}, "free_path_nm": {"pure": 770}}, "mean_scattering_rates_of_phonons_at_300_K_per_ns": {"0.5 THz": {"by_the_defects": 0.027, "by_their_mass_alone": 0.026, "by_their_bonds_alone": 0.0027, "in_the_pure_crystal": 0.77}, "1 THz": {"by_the_defects": 0.5, "by_their_mass_alone": 0.59, "by_their_bonds_alone": 0.039, "in_the_pure_crystal": 5.0}, "1.5 THz": {"by_the_defects": 3.4, "by_their_mass_alone": 6.4, "by_their_bonds_alone": 0.2, "in_the_pure_crystal": 3.6}, "2 THz": {"by_the_defects": 20, "by_their_mass_alone": 93, "by_their_bonds_alone": 1.2, "in_the_pure_crystal": 3.9}, "3 THz": {"by_the_defects": 53, "by_their_mass_alone": 41, "by_their_bonds_alone": 23, "in_the_pure_crystal": 28}, "4 THz": {"by_the_defects": 30, "by_their_mass_alone": 30, "by_their_bonds_alone": 17, "in_the_pure_crystal": 160}}}, "lowest_resonance": "none up to 4.2 THz, below which over 90% of the pure crystal's heat is carried", "the_guest's_neighbours": [{"to": "4 P", "distance_Å": 2.33, "stretching_constant_eV_per_Å2": 11.7}], "Ga's_neighbours_in_the_pure_crystal": [{"to": "4 P", "distance_Å": 2.37, "stretching_constant_eV_per_Å2": 6.4}], "principal_stiffnesses_against_moving_that_atom_alone_eV_per_Å2": {"W": [23.0, 23.0, 23.0], "Ga in the pure crystal": [10.9, 10.9, 10.9]}}, "HSE06": {"mean_conductivity_at_300_K_without_free_carriers_W_per_m_K": {"pure": 113, "1e17 per cm³": 113, "1e18 per cm³": 109, "1e19 per cm³": 85.7, "1e20 per cm³": 44.0, "1e21 per cm³": 17.4}, "defects_per_cm3_that_lower_it_by": {"a tenth": 2.9e+18, "half": 4.8e+19}, "with_1e20_defects_per_cm3": {"fall_at_300_K_percent": 61, "added_thermal_resistivity_at_300_K_m_K_per_kW": 14, "conductivity_at_300_K_with_part_of_the_scattering_W_per_m_K": {"the change of mass alone": 39.5, "the change of the bonds alone": 85.2}, "other_conductivities_W_per_m_K": {"at 200 K": {"pure": 189, "with_defects": 62.1}, "at 400 K": {"pure": 78.3, "with_defects": 35.0}, "at 600 K": {"pure": 46.7, "with_defects": 25.2}, "with boundaries that limit free paths to 20 nm, at 300 K": {"pure": 8.41, "with_defects": 6.68}, "with boundaries that limit free paths to 100 nm, at 300 K": {"pure": 23.6, "with_defects": 14.4}, "with boundaries that limit free paths to 1000 nm, at 300 K": {"pure": 63.2, "with_defects": 26.5}}, "below_which_half_of_the_heat_is_carried_by_relaxation_times_at_300_K": {"frequency_THz": {"pure": 2.1}, "free_path_nm": {"pure": 840}}, "mean_scattering_rates_of_phonons_at_300_K_per_ns": {"0.5 THz": {"by_the_defects": 0.027, "by_their_mass_alone": 0.025, "by_their_bonds_alone": 0.0027, "in_the_pure_crystal": 0.75}, "1 THz": {"by_the_defects": 0.48, "by_their_mass_alone": 0.57, "by_their_bonds_alone": 0.04, "in_the_pure_crystal": 4.4}, "1.5 THz": {"by_the_defects": 3.2, "by_their_mass_alone": 6.1, "by_their_bonds_alone": 0.21, "in_the_pure_crystal": 3.4}, "2 THz": {"by_the_defects": 20, "by_their_mass_alone": 87, "by_their_bonds_alone": 1.1, "in_the_pure_crystal": 3.5}, "3 THz": {"by_the_defects": 55, "by_their_mass_alone": 42, "by_their_bonds_alone": 22, "in_the_pure_crystal": 24}, "4 THz": {"by_the_defects": 29, "by_their_mass_alone": 30, "by_their_bonds_alone": 16, "in_the_pure_crystal": 120}}}, "lowest_resonance": "none up to 4.2 THz, below which over 90% of the pure crystal's heat is carried", "the_guest's_neighbours": [{"to": "4 P", "distance_Å": 2.33, "stretching_constant_eV_per_Å2": 12.0}], "Ga's_neighbours_in_the_pure_crystal": [{"to": "4 P", "distance_Å": 2.37, "stretching_constant_eV_per_Å2": 6.7}], "principal_stiffnesses_against_moving_that_atom_alone_eV_per_Å2": {"W": [23.2, 23.2, 23.2], "Ga in the pure crystal": [11.3, 11.3, 11.3]}}, "PBEsol": {"mean_conductivity_at_300_K_without_free_carriers_W_per_m_K": {"pure": 98.3, "1e17 per cm³": 97.8, "1e18 per cm³": 93.8, "1e19 per cm³": 73.4, "1e20 per cm³": 39.0, "1e21 per cm³": 16.0}, "defects_per_cm3_that_lower_it_by": {"a tenth": 2.5e+18, "half": 4.9e+19}, "with_1e20_defects_per_cm3": {"fall_at_300_K_percent": 60, "added_thermal_resistivity_at_300_K_m_K_per_kW": 15, "conductivity_at_300_K_with_part_of_the_scattering_W_per_m_K": {"the change of mass alone": 37.3, "the change of the bonds alone": 68.4}, "other_conductivities_W_per_m_K": {"at 200 K": {"pure": 168, "with_defects": 55.4}, "at 400 K": {"pure": 66.4, "with_defects": 30.7}, "at 600 K": {"pure": 38.3, "with_defects": 21.7}, "with boundaries that limit free paths to 20 nm, at 300 K": {"pure": 8.13, "with_defects": 6.31}, "with boundaries that limit free paths to 100 nm, at 300 K": {"pure": 22.0, "with_defects": 13.0}, "with boundaries that limit free paths to 1000 nm, at 300 K": {"pure": 56.3, "with_defects": 23.2}}, "below_which_half_of_the_heat_is_carried_by_relaxation_times_at_300_K": {"frequency_THz": {"pure": 2.0}, "free_path_nm": {"pure": 760}}, "mean_scattering_rates_of_phonons_at_300_K_per_ns": {"0.5 THz": {"by_the_defects": 0.034, "by_their_mass_alone": 0.032, "by_their_bonds_alone": 0.0041, "in_the_pure_crystal": 0.88}, "1 THz": {"by_the_defects": 0.65, "by_their_mass_alone": 0.78, "by_their_bonds_alone": 0.061, "in_the_pure_crystal": 3.4}, "1.5 THz": {"by_the_defects": 5.2, "by_their_mass_alone": 11, "by_their_bonds_alone": 0.39, "in_the_pure_crystal": 3.5}, "2 THz": {"by_the_defects": 48, "by_their_mass_alone": 130, "by_their_bonds_alone": 4.0, "in_the_pure_crystal": 5.6}, "3 THz": {"by_the_defects": 51, "by_their_mass_alone": 27, "by_their_bonds_alone": 38, "in_the_pure_crystal": 32}, "4 THz": {"by_the_defects": 44, "by_their_mass_alone": 28, "by_their_bonds_alone": 26, "in_the_pure_crystal": 110}}}, "lowest_resonance": "none up to 4 THz, below which over 90% of the pure crystal's heat is carried", "the_guest's_neighbours": [{"to": "4 P", "distance_Å": 2.31, "stretching_constant_eV_per_Å2": 12.5}], "Ga's_neighbours_in_the_pure_crystal": [{"to": "4 P", "distance_Å": 2.37, "stretching_constant_eV_per_Å2": 6.5}], "principal_stiffnesses_against_moving_that_atom_alone_eV_per_Å2": {"W": [23.4, 23.4, 23.4], "Ga in the pure crystal": [10.6, 10.6, 10.6]}}}, "agreement": "At 300 K, 1e20 of these defects per cm³ lower the mean conductivity by 60% in r²SCAN, 61% in HSE06 and 60% in PBEsol. So the methods agree closely on the added resistivity, whose largest value is 1.12 times the smallest. Beside that of the Ga that it replaces, the guest's mean stiffness is 110% higher in r²SCAN, 105% higher in HSE06 and 120% higher in PBEsol. In every method the change of mass alone scatters more than that of the bonds. None of them has a resonance in the range that was searched.", "structure": {"host": {"cell_in_Å": {"r²SCAN": {"a": 5.467}, "HSE06": {"a": 5.463}, "PBEsol": {"a": 5.474}}, "sites_in_r²SCAN": [["Ga", "4a", 0.0, 0.0, 0.0], ["P", "4c", 0.25, 0.25, 0.25]], "starting_structure": "a measured one from the Crystallography Open Database"}, "the_guest's_place_in_r²SCAN_as_fractions_of_the_cell": [0.0, 0.0, 0.0], "nearby_atoms_in_r²SCAN_in_Å_from_the_guest_with_x_along_a_and_y_in_the_plane_of_a_and_b": [["W", 0.0, 0.0, 0.0], ["P", 1.34, 1.34, 1.34], ["P", -1.34, -1.34, 1.34], ["P", -1.34, 1.34, -1.34], ["P", 1.34, -1.34, -1.34], ["Ga", 2.73, 2.73, 0.01], ["Ga", -2.73, -2.73, 0.01], ["Ga", -2.73, 0.01, -2.73], ["Ga", -0.01, 2.73, -2.73], ["Ga", 2.73, 0.01, 2.73], ["Ga", -0.01, -2.73, 2.73], ["Ga", 2.73, -2.73, -0.01], ["Ga", 0.01, -2.73, -2.73], ["Ga", 2.73, -0.01, -2.73], ["Ga", -2.73, 2.73, -0.01], ["Ga", -2.73, -0.01, 2.73], ["Ga", 0.01, 2.73, 2.73]]}, "notes": {"on all the methods": ["These values are for this defect alone, spread at random, with no clusters or precipitates. The higher concentrations may be far more than the crystal can dissolve.", "A charged defect comes with free carriers or with other defects that balance its charge, and their own scattering is left out, as is any heat that carriers conduct. For a shallow dopant, the free carriers can scatter more than the dopant does.", "The charge's pull on the ions is included only within the supercell. In 16 tests in r²SCAN, carrying it on to 11 Å by Coulomb's law typically raised the added resistivity by about 10% (from −4 to +21%), so it's probably a little low here, unless other charges screen that pull. The rates at the lowest frequencies typically rose by half, and at most nearly threefold, while some others fell. In 56 more tests it moved the lowest resonance by over 10% in about a tenth, and at most by a factor of two.", "Spin–orbit coupling is left out.", "In r²SCAN, the added resistivity at 1e20 per cm³ changes by 0.14% without the finest mesh of wavevectors, by relaxation times, and by 3.6% if the second neighbours' own force constants come from the strain alone.", "In the small supercell, one k-point leaves a force of up to 0.17 eV/Å in r²SCAN on the structure that was relaxed with several. So the defect feels its periodic images strongly there, and the other methods' differences from r²SCAN are less sure.", "The pure crystal's own force constants and scattering rates were calculated once beforehand, in 113 core-hours, which the runs below leave out.", "VASP prints its BRMIX warning once in a charged cell's first, rough run, since that starts from neutral atoms' density. That one is harmless."], "on r²SCAN": ["Left free, it lost some of the symmetry of r²SCAN's structure in the small supercell, but gained under 1 meV by that. The single k-point lacks that symmetry too and is the likely cause, so it was relaxed again with the symmetry held, and that is the structure used."]}, "run_times": ["r²SCAN relaxation in VASP, 3 runs (64 to 216 atoms): 341 to 820 s each on 32 vCPUs (AMD EPYC).", "r²SCAN relaxation in VASP (64 atoms): 73 s on 16 vCPUs (AMD EPYC).", "r²SCAN force constants in VASP (64 atoms): 525 s on 16 vCPUs (AMD EPYC).", "the change in the force constants, and the supercell's stability, 4 runs: 1 to 2 s each on 4 vCPUs (AMD EPYC).", "r²SCAN force constants in VASP, 2 runs (216 atoms): 1,045 to 1,865 s each on 32 vCPUs (AMD EPYC, Intel Xeon).", "the change in the force constants, matched between the supercells, 3 runs: 1 to 2 s each on 4 vCPUs (Intel Xeon).", "the T-matrix, and the Boltzmann equation in phono3py, 3 runs: 260 to 862 s each on 16 vCPUs (AMD EPYC, Intel Xeon).", "the scattering's phase shifts, for any resonances, 3 runs: 78 to 95 s each on 16 vCPUs (AMD EPYC, Intel Xeon).", "HSE06 relaxation in VASP (64 atoms): 568 s on 16 vCPUs (Intel Xeon).", "HSE06 force constants in VASP (64 atoms): 1,282 s on 16 vCPUs (Intel Xeon).", "PBEsol relaxation in VASP (64 atoms): 113 s on 16 vCPUs (Intel Xeon).", "PBEsol force constants in VASP (64 atoms): 196 s on 16 vCPUs (AMD EPYC)."]}